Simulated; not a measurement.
{"formula": "BiSnSbO6", "space_group": "P-31c", "property": "phonon spectrum", "method": {"name": "harmonic phonons by finite displacements in r²SCAN", "program": "The DFT code for the forces and phonopy 4.13 for the interpolation, with our own scripts for the force constants and sums", "known_error": "In our tests of r²SCAN on insulators without moments, the highest optical frequency at Γ, without any longitudinal shift, was typically 1.3% from the measured one (91 crystals) and the entropy at 298 K 1.2% (62), with nine in ten within about 6 and 4%, but one soft polar mode was 30% too low."}, "notes": ["The force constants are from frozen waves at 4 distinct wavevectors, on a superlattice that is at least 10 Å across.", "The LO–TO splitting is from Born charges and ε∞ found by perturbation theory with r²SCAN.", "The optical frequencies at Γ are without the shift of the longitudinal modes.", "The sums over the modes are given whether or not the crystal survives to each temperature, and leave out anharmonicity and thermal expansion.", "An instability between the calculated wavevectors could be missed, as could a weak one to a uniform strain.", "The Debye temperature is that of a Debye spectrum with the same mean frequency, and can lie far from the usual one, which rests on the sound waves.", "The dispersion's lines are in the reciprocal axes of the conventional cell, and run from Γ up to the wave that doubles the primitive cell. A point with * is interpolated, which is least sure for the lowest branches, and can make a real mode imaginary. At ζ = 0 the longitudinal modes have their shift for that direction.", "The vibrations are calculated without spin–orbit coupling, which can shift them with such heavy atoms.", "The remaining notes are on the crystal's structure and ground state.", "With spin–orbit coupling a gap in r²SCAN is usually too narrow, so it needn't be nearer the real one than the gap without."], "structure": {"cell": {"a": 5.359, "c": 9.925}, "sites": [["Bi", "2b", 0, 0, 0], ["Sn", "2c", "1/3", "2/3", 0.25], ["Sb", "2d", "2/3", "1/3", 0.25], ["O", "12i", 0.0104, 0.3699, 0.6395]], "relaxed_in": "r²SCAN", "starting_structure": "a calculated one from the Alexandria database"}, "values": {"has_imaginary_modes": false, "highest_frequency_cm-1": 671, "optical_frequencies_at_gamma_cm-1": [79, 79, 93, 93, 96, 96, 105, 119, 132, 139, 141, 187, 187, 225, 225, 226, 279, 279, 282, 294, 294, 300, 300, 309, 312, 312, 336, 395, 395, 443, 468, 468, 476, 476, 516, 516, 521, 521, 527, 527, 552, 572, 592, 592, 609, 612, 630, 630, 652, 659, 664], "highest_longitudinal_frequency_at_gamma_cm-1": 671, "frequencies_at_zone_boundary_cm-1": {"M": [45, 69, 75, 78, 78, 81, 87, 90, 110, 116, 122, 126, 182, 183, 185, 198, 203, 214, 221, 251, 255, 259, 273, 275, 277, 289, 311, 323, 350, 357, 419, 423, 446, 474, 476, 480, 489, 498, 523, 535, 545, 551, 561, 566, 570, 572, 576, 594, 624, 628, 653, 660, 660, 664], "A": [49, 49, 49, 49, 74, 74, 101, 101, 101, 101, 135, 135, 156, 156, 206, 206, 206, 206, 257, 257, 286, 286, 286, 286, 308, 308, 308, 308, 327, 327, 433, 433, 433, 433, 495, 495, 495, 495, 520, 520, 520, 520, 556, 556, 611, 611, 616, 616, 616, 616, 654, 654, 663, 663], "L": [68, 68, 76, 76, 82, 82, 85, 85, 118, 118, 121, 121, 184, 184, 187, 187, 208, 208, 250, 250, 261, 261, 271, 271, 278, 278, 319, 319, 355, 355, 450, 450, 465, 465, 471, 471, 490, 490, 506, 506, 546, 546, 556, 556, 563, 563, 606, 606, 626, 626, 655, 655, 661, 661]}, "dispersion_cm-1": {"(ζ, 0, 0)": {"ζ = 0": [0, 0, 0, 79, 79, 93, 93, 96, 105, 119, 132, 132, 139, 141, 187, 187, 225, 225, 226, 279, 282, 292, 294, 294, 300, 309, 310, 312, 312, 336, 395, 443, 449, 468, 468, 476, 484, 516, 521, 521, 527, 527, 552, 572, 586, 592, 609, 612, 630, 630, 652, 659, 664, 671], "ζ = 1/4*": [42, 55, 67, 81, 88, 92, 95, 98, 106, 113, 126, 134, 137, 138, 193, 196, 197, 225, 250, 265, 275, 278, 281, 281, 287, 305, 313, 318, 335, 338, 414, 441, 460, 463, 464, 485, 486, 500, 513, 515, 528, 536, 547, 570, 576, 580, 614, 616, 617, 624, 657, 658, 666, 668], "ζ = 1/2": [45, 69, 75, 78, 78, 81, 87, 90, 110, 116, 122, 126, 182, 183, 185, 198, 203, 214, 221, 251, 255, 259, 273, 275, 277, 289, 311, 323, 350, 357, 419, 423, 446, 474, 476, 480, 489, 498, 523, 535, 545, 551, 561, 566, 570, 572, 576, 594, 624, 628, 653, 660, 660, 664]}, "(ζ, ζ, 0)": {"ζ = 0": [0, 0, 0, 79, 79, 93, 93, 96, 105, 119, 132, 132, 139, 141, 187, 187, 225, 225, 226, 279, 282, 292, 294, 294, 300, 309, 310, 312, 312, 336, 395, 443, 449, 468, 468, 476, 484, 516, 521, 521, 527, 527, 552, 572, 586, 592, 609, 612, 630, 630, 652, 659, 664, 671], "ζ = 1/3*": [68, 68, 79, 79, 79, 83, 105, 105, 110, 114, 124, 124, 180, 180, 191, 193, 201, 201, 243, 243, 259, 261, 261, 283, 283, 294, 299, 299, 354, 368, 442, 450, 450, 460, 472, 475, 475, 520, 526, 526, 526, 531, 543, 543, 570, 570, 602, 602, 630, 630, 646, 659, 664, 664], "ζ = 1/2": [45, 69, 75, 78, 78, 81, 87, 90, 110, 116, 122, 126, 182, 183, 185, 198, 203, 214, 221, 251, 255, 259, 273, 275, 277, 289, 311, 323, 350, 357, 419, 423, 446, 474, 476, 480, 489, 498, 523, 535, 545, 551, 561, 566, 570, 572, 576, 594, 624, 628, 653, 660, 660, 664]}, "(0, 0, ζ)": {"ζ = 0": [0, 0, 0, 79, 79, 93, 93, 96, 96, 119, 132, 139, 141, 153, 187, 187, 225, 225, 246, 279, 279, 282, 294, 294, 300, 300, 309, 312, 312, 336, 395, 395, 468, 468, 476, 476, 516, 516, 521, 521, 527, 527, 552, 562, 592, 592, 609, 612, 630, 630, 652, 659, 659, 664], "ζ = 1/4*": [26, 26, 39, 68, 68, 98, 98, 99, 99, 104, 131, 138, 150, 155, 193, 193, 219, 219, 248, 272, 282, 282, 291, 291, 303, 303, 311, 311, 317, 334, 407, 407, 457, 457, 483, 483, 512, 512, 518, 518, 522, 522, 553, 560, 601, 601, 610, 612, 626, 626, 653, 656, 661, 664], "ζ = 1/2": [49, 49, 49, 49, 74, 74, 101, 101, 101, 101, 135, 135, 156, 156, 206, 206, 206, 206, 257, 257, 286, 286, 286, 286, 308, 308, 308, 308, 327, 327, 433, 433, 433, 433, 495, 495, 495, 495, 520, 520, 520, 520, 556, 556, 611, 611, 616, 616, 616, 616, 654, 654, 663, 663]}}, "density_of_states": {"bin_width_cm-1": 40, "percent_of_modes": [0, 8, 11, 6, 5, 5, 9, 9, 3, 0, 3, 7, 7, 8, 6, 7, 7]}, "mean_frequency_cm-1": 350, "mean_frequency_by_element_cm-1": {"Bi": 91, "Sn": 210, "Sb": 237, "O": 436}, "debye_temperature_of_the_mean_frequency_K": 672, "widest_gap_cm-1": 27, "branch_groups": [{"branches": 30, "range_cm-1": [0, 368], "kinetic_energy_percent": {"O": 46, "Bi": 20, "Sn": 18, "Sb": 17}}, {"branches": 24, "range_cm-1": [395, 671], "kinetic_energy_percent": {"O": 93}}], "zero_point_energy_meV_per_atom": 65.1, "vibrational_free_energy_meV_per_atom": {"50 K": 65, "100 K": 63, "200 K": 52, "298 K": 35, "600 K": -56, "1000 K": -231}, "vibrational_entropy_J_per_K_mol_atoms": {"50 K": 1.9, "100 K": 5.9, "200 K": 13.9, "298 K": 20.8, "600 K": 35.8, "1000 K": 47.9}, "isochoric_heat_capacity_J_per_K_mol_atoms": {"50 K": 3.7, "100 K": 8.2, "200 K": 15.2, "298 K": 19.1, "600 K": 23.2, "1000 K": 24.3}, "isochoric_specific_heat_at_298_K_J_per_g_K": 0.315, "mean_on_site_force_constant_N_per_m": {"Bi": 136, "Sn": 431, "Sb": 573, "O": 205}, "rms_displacement_along_one_axis_at_298_K_Å": {"Bi": 0.078, "Sn": 0.065, "Sb": 0.061, "O": 0.084}, "rms_displacement_along_one_axis_at_0_K_Å": {"Bi": 0.032, "Sn": 0.031, "Sb": 0.03, "O": 0.056}, "rms_displacement_by_axis_at_298_K_Å": {"Bi": {"c": 0.074, "perpendicular to c": 0.079}, "Sn": {"c": 0.077, "perpendicular to c": 0.058}, "Sb": {"c": 0.069, "perpendicular to c": 0.056}, "O": {"c": 0.089, "perpendicular to c": 0.081}}}, "ground_state": {"method": "r²SCAN", "program": "dft", "energy_above_hull_meV_per_atom": 29, "magnetic_order": "none"}, "notes_on_the_results": {"notes": ["The zone's boundary is listed only where a wave doubles the cell. The softest mode there has 56% of its kinetic energy on Bi, 22% on Sn, 12% on Sb and 10% on O. Bi moves furthest.", "The remaining notes are on the crystal's structure and ground state.", "Without spin–orbit coupling, a wide gap in r²SCAN of an oxide of Bi is typically within about 10% of the measured edge of absorption."]}, "run_times": {"this_property": ["r²SCAN single point (18 atoms, 96 k-points): 14 s on 4 vCPUs (AMD EPYC).", "r²SCAN single point, 47 runs: from 10 s (18 atoms, 96 k-points) to 38 s (36 atoms, 48 k-points) on 16 vCPUs (AMD EPYC), summing to 18 min.", "r²SCAN DFPT permittivity and Born charges with their ground state (18 atoms, 48 k-points, further k-points of its own for the field's response): 30 s on 16 vCPUs (AMD EPYC).", "phonopy, phonon spectrum and thermal properties from given force constants (18 atoms): 6 s on 4 vCPUs (AMD EPYC).", "phonopy, phonon density of states from given force constants (18 atoms): 4 s on 4 vCPUs (AMD EPYC).", "phonopy, phonon dispersion from given force constants (18 atoms): 2 s on 4 vCPUs (AMD EPYC).", "Together these used 4.9 vCPU-hours."]}}